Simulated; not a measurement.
{"series": "the band offsets of Si₀.₇₅Ge₀.₂₅ on Si(001) and of stacks of the same bonding, by the alloy's share of Ge", "what_changes": "the alloy's share of Ge", "about": "These values are gathered from the members' own records, and the series may have further members that aren't given here. A pair of members is compared in the methods that have both. The methods disagree on it if two put it in opposite orders, each by more than any stated margin, and it's otherwise too close to tell if one is within that margin. Signs are counted likewise. A percentage is null where the mean size is within the margin. Agreement between methods doesn't show that they're right.", "quantities": [{"quantity": "the barrier for holes at interface 1, in eV", "methods_and_checks": ["Plane-wave PAW DFT, with waves that fade out about a cutoff of 510 eV and end at 561, the one k-point (¼, ¼, ¼) and 0.01 eV of Gaussian smearing. The meta-GGA r²SCAN and the screened hybrid HSE06 each relaxed all the atoms, at a fixed lattice. A layer's band edges are calculated apart, in the same functional on a k-mesh, and lined up by the potential at its inner atoms. They are the bulk material's, and lack a thin layer's confinement, though a monolayer's are those of the lone sheet. A crystal's have r²SCAN's shift from spin–orbit coupling, which nothing else has, and a glass's lie in the tails of its bands. Against 7 measured valence offsets of heterojunctions, HSE06 was 0.12 eV off on average (23% of their size). That missed our marks, but beat predicting no change between like cases."], "members": [{"member": "25% (from Si₀.₇₅Ge₀.₂₅ into Si)", "note": "This stack's HSE06 barrier for holes from Si₀.₇₅Ge₀.₂₅ into Si, as a mean over its interfaces, is 0.04 eV (21%) over the median of 4 laboratories' measurements.", "HSE06": 0.26, "HISS": 0.28, "TASK": 0.25, "r²SCAN": 0.24}, {"member": "50% (from Si₀.₅Ge₀.₅ into Si)", "note": "This stack's HSE06 barrier for holes from Si₀.₅Ge₀.₅ into Si, as a mean over its interfaces, is 0.15 eV (42%) over one laboratory's measurement.", "HSE06": 0.51, "HISS": 0.55, "TASK": 0.49, "r²SCAN": 0.48}, {"member": "100% (from Ge into Si)", "note": "This stack's HSE06 barrier for holes from Ge into Si, as a mean over its interfaces, is 0.19 eV (24%) over the median of 2 laboratories' measurements.", "HSE06": 0.96, "HISS": 1.03, "TASK": 0.94, "r²SCAN": 0.9}], "agreement": {"margin": 0.05, "HISS against HSE06": {"on_each_member's_sign": {"agree": 3, "disagree": 0}, "on_each_pair's_order": {"agree": 3, "disagree": 0}, "mean_difference": 0.0433, "mean_absolute_difference_as_percent_of_the_mean_size": 7.5, "mean_absolute_difference_in_changes_between_members_as_percent_of_their_mean_size": 7.1}, "TASK against HSE06": {"on_each_member's_sign": {"agree": 3, "disagree": 0}, "on_each_pair's_order": {"agree": 3, "disagree": 0}, "mean_difference": -0.0167, "mean_absolute_difference_as_percent_of_the_mean_size": 2.9, "mean_absolute_difference_in_changes_between_members_as_percent_of_their_mean_size": 1.4}, "r²SCAN against HSE06": {"on_each_member's_sign": {"agree": 3, "disagree": 0}, "on_each_pair's_order": {"agree": 3, "disagree": 0}, "mean_difference": -0.0367, "mean_absolute_difference_as_percent_of_the_mean_size": 6.4, "mean_absolute_difference_in_changes_between_members_as_percent_of_their_mean_size": 5.7}}}, {"quantity": "the barrier for electrons at interface 1, in eV", "methods_and_checks": ["Plane-wave PAW DFT, with waves that fade out about a cutoff of 510 eV and end at 561, the one k-point (¼, ¼, ¼) and 0.01 eV of Gaussian smearing. The meta-GGA r²SCAN and the screened hybrid HSE06 each relaxed all the atoms, at a fixed lattice. A layer's band edges are calculated apart, in the same functional on a k-mesh, and lined up by the potential at its inner atoms. They are the bulk material's, and lack a thin layer's confinement, though a monolayer's are those of the lone sheet. A crystal's have r²SCAN's shift from spin–orbit coupling, which nothing else has, and a glass's lie in the tails of its bands. Against 7 measured valence offsets of heterojunctions, HSE06 was 0.12 eV off on average (23% of their size). That missed our marks, but beat predicting no change between like cases."], "members": [{"member": "25% (from Si₀.₇₅Ge₀.₂₅ into Si)", "HSE06": -0.05, "HISS": -0.05, "TASK": -0.08, "r²SCAN": -0.05}, {"member": "50% (from Si₀.₅Ge₀.₅ into Si)", "HSE06": -0.12, "HISS": -0.12, "TASK": -0.2, "r²SCAN": -0.14}, {"member": "100% (from Ge into Si)", "HSE06": -0.28, "HISS": -0.29, "TASK": -0.49, "r²SCAN": -0.32}], "agreement": {"margin": 0.05, "HISS against HSE06": {"on_each_member's_sign": {"agree": 2, "disagree": 0, "too_close_to_tell": 1}, "on_each_pair's_order": {"agree": 3, "disagree": 0}, "mean_difference": -0.00333, "mean_absolute_difference_as_percent_of_the_mean_size": 2.2, "mean_absolute_difference_in_changes_between_members_as_percent_of_their_mean_size": 4.3}, "TASK against HSE06": {"on_each_member's_sign": {"agree": 2, "disagree": 0, "too_close_to_tell": 1}, "on_each_pair's_order": {"agree": 3, "disagree": 0}, "mean_difference": -0.107, "mean_absolute_difference_as_percent_of_the_mean_size": 71.1, "mean_absolute_difference_in_changes_between_members_as_percent_of_their_mean_size": 78.3}, "r²SCAN against HSE06": {"on_each_member's_sign": {"agree": 2, "disagree": 0, "too_close_to_tell": 1}, "on_each_pair's_order": {"agree": 3, "disagree": 0}, "mean_difference": -0.02, "mean_absolute_difference_as_percent_of_the_mean_size": 13.3, "mean_absolute_difference_in_changes_between_members_as_percent_of_their_mean_size": 17.4}}}, {"quantity": "the barrier for holes at interface 2, in eV", "methods_and_checks": ["Plane-wave PAW DFT, with waves that fade out about a cutoff of 510 eV and end at 561, the one k-point (¼, ¼, ¼) and 0.01 eV of Gaussian smearing. The meta-GGA r²SCAN and the screened hybrid HSE06 each relaxed all the atoms, at a fixed lattice. A layer's band edges are calculated apart, in the same functional on a k-mesh, and lined up by the potential at its inner atoms. They are the bulk material's, and lack a thin layer's confinement, though a monolayer's are those of the lone sheet. A crystal's have r²SCAN's shift from spin–orbit coupling, which nothing else has, and a glass's lie in the tails of its bands. Against 7 measured valence offsets of heterojunctions, HSE06 was 0.12 eV off on average (23% of their size). That missed our marks, but beat predicting no change between like cases."], "members": [{"member": "25% (from Si₀.₇₅Ge₀.₂₅ into Si)", "note": "This stack's HSE06 barrier for holes from Si₀.₇₅Ge₀.₂₅ into Si, as a mean over its interfaces, is 0.04 eV (21%) over the median of 4 laboratories' measurements.", "HSE06": 0.26, "HISS": 0.28, "TASK": 0.24, "r²SCAN": 0.24}, {"member": "50% (from Si₀.₅Ge₀.₅ into Si)", "note": "This stack's HSE06 barrier for holes from Si₀.₅Ge₀.₅ into Si, as a mean over its interfaces, is 0.15 eV (42%) over one laboratory's measurement.", "HSE06": 0.51, "HISS": 0.55, "TASK": 0.49, "r²SCAN": 0.48}, {"member": "100% (from Ge into Si)", "note": "This stack's HSE06 barrier for holes from Ge into Si, as a mean over its interfaces, is 0.19 eV (24%) over the median of 2 laboratories' measurements.", "HSE06": 0.96, "HISS": 1.03, "TASK": 0.94, "r²SCAN": 0.9}], "agreement": {"margin": 0.05, "HISS against HSE06": {"on_each_member's_sign": {"agree": 3, "disagree": 0}, "on_each_pair's_order": {"agree": 3, "disagree": 0}, "mean_difference": 0.0433, "mean_absolute_difference_as_percent_of_the_mean_size": 7.5, "mean_absolute_difference_in_changes_between_members_as_percent_of_their_mean_size": 7.1}, "TASK against HSE06": {"on_each_member's_sign": {"agree": 3, "disagree": 0}, "on_each_pair's_order": {"agree": 3, "disagree": 0}, "mean_difference": -0.02, "mean_absolute_difference_as_percent_of_the_mean_size": 3.5, "mean_absolute_difference_in_changes_between_members_as_percent_of_their_mean_size": 0.0}, "r²SCAN against HSE06": {"on_each_member's_sign": {"agree": 3, "disagree": 0}, "on_each_pair's_order": {"agree": 3, "disagree": 0}, "mean_difference": -0.0367, "mean_absolute_difference_as_percent_of_the_mean_size": 6.4, "mean_absolute_difference_in_changes_between_members_as_percent_of_their_mean_size": 5.7}}}, {"quantity": "the barrier for electrons at interface 2, in eV", "methods_and_checks": ["Plane-wave PAW DFT, with waves that fade out about a cutoff of 510 eV and end at 561, the one k-point (¼, ¼, ¼) and 0.01 eV of Gaussian smearing. The meta-GGA r²SCAN and the screened hybrid HSE06 each relaxed all the atoms, at a fixed lattice. A layer's band edges are calculated apart, in the same functional on a k-mesh, and lined up by the potential at its inner atoms. They are the bulk material's, and lack a thin layer's confinement, though a monolayer's are those of the lone sheet. A crystal's have r²SCAN's shift from spin–orbit coupling, which nothing else has, and a glass's lie in the tails of its bands. Against 7 measured valence offsets of heterojunctions, HSE06 was 0.12 eV off on average (23% of their size). That missed our marks, but beat predicting no change between like cases."], "members": [{"member": "25% (from Si₀.₇₅Ge₀.₂₅ into Si)", "HSE06": -0.04, "HISS": -0.04, "TASK": -0.07, "r²SCAN": -0.05}, {"member": "50% (from Si₀.₅Ge₀.₅ into Si)", "HSE06": -0.12, "HISS": -0.13, "TASK": -0.2, "r²SCAN": -0.14}, {"member": "100% (from Ge into Si)", "HSE06": -0.28, "HISS": -0.29, "TASK": -0.49, "r²SCAN": -0.32}], "agreement": {"margin": 0.05, "HISS against HSE06": {"on_each_member's_sign": {"agree": 2, "disagree": 0, "too_close_to_tell": 1}, "on_each_pair's_order": {"agree": 3, "disagree": 0}, "mean_difference": -0.00667, "mean_absolute_difference_as_percent_of_the_mean_size": 4.5, "mean_absolute_difference_in_changes_between_members_as_percent_of_their_mean_size": 4.2}, "TASK against HSE06": {"on_each_member's_sign": {"agree": 2, "disagree": 0, "too_close_to_tell": 1}, "on_each_pair's_order": {"agree": 3, "disagree": 0}, "mean_difference": -0.107, "mean_absolute_difference_as_percent_of_the_mean_size": 72.7, "mean_absolute_difference_in_changes_between_members_as_percent_of_their_mean_size": 75.0}, "r²SCAN against HSE06": {"on_each_member's_sign": {"agree": 2, "disagree": 0, "too_close_to_tell": 1}, "on_each_pair's_order": {"agree": 3, "disagree": 0}, "mean_difference": -0.0233, "mean_absolute_difference_as_percent_of_the_mean_size": 15.9, "mean_absolute_difference_in_changes_between_members_as_percent_of_their_mean_size": 12.5}}}]}